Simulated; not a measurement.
{"step": "CH3NCH* → CH3NC* + H*", "face": "ScSi(010)", "about": "Part of a network of reactions for the thermal atomic layer deposition of ScSi on itself. The slab was cut from the crystal at rev-vdW-DF2's lattice (a = 3.975, b = 9.870, c = 3.658 Å), and is 7.6 Å thick, with its lowest 50% of atoms held and Sc and Si outermost. In rev-vdW-DF2 it had the lowest surface energy of 26 endings of 9 low-index faces that aren't polar, each in its smallest cell, at chemical potentials midway between those of the film's equilibria with its two neighbouring solids. In rev-vdW-DF2's tests of this slab with Cl, CO and an adatom, a finer k-mesh than the energies' moved an energy of adsorption by up to 0.01 eV (0.6%), a wider cell (where the site was the same) by 0.007 eV (0.3%), and more held layers by 0.02 eV (1.1%), where the percentages are of those energies' mean size. Its low work function can bring the program's warning of density in the vacuum, but 7.5 Å more vacuum moved the energies of HN(CH₃)₂, CH₃ and Br by at most 0.001 eV (0.1% of their binding).", "method": "Plane-wave PAW DFT in our DFT code. rev-vdW-DF2 made the structures and vibrations, from starts that learned potentials proposed, and r²SCAN+rVV10, optB88-vdW and RPBE are single points on those structures. optB88-vdW is close kin to rev-vdW-DF2, so their agreement shows little, and RPBE has no dispersion, so it binds large fragments too weakly. A star marks what is adsorbed. Each fragment is alone in its cell on a clean face, where a film that grows is crowded and rough. Energies are electronic, with no zero-point energy unless they say so. The slab is Sc32Si32, with its lowest 32 atoms held, in a cell of 1.16 nm² by 25 Å, with a dipole correction. Its k-mesh is 2×2 shifted for structures and 3×3 for energies, which are extrapolated from a Gaussian smearing of 0.2 eV. Each energy had a search for lower electronic states. rev-vdW-DF2's also tested for a magnet, and the other methods have spin only where it found one. Wavenumbers are with the slab held still, so by the reduced mass the stretch of a bond to one of its atoms is too low, by up to about half where that atom is much the lighter. Reactants and products are each at their lowest found, and apart, from runs that aren't among those timed here. Atoms count as bonded within 1.22 times the sum of their covalent radii plus 0.1 Å, and hollows of different stacking aren't told apart.", "search": "The learned potential PET-MAD began 18 scans and 40 guesses with the bonds half made, and refined the lowest, which it also tried at 24 other places. Another learned potential climbed from 32 copies of the lowest tops. DFT tried 3 of the lowest paths, and a lower one may exist. Moves between sites and conformers are taken to be faster than the step. One calculator jumped between all these structures, which is the likely cause of any warning on its trajectory's energy.", "known_errors": ["Against 15 barriers of small molecules on Ru, Rh, Ir and NiAl, derived from measurements (three are those of functionals that match molecular beams, one of them RPBE), the mean absolute error was 0.41 eV (46% of the mean size) in rev-vdW-DF2, 0.50 (55%) in r²SCAN+rVV10, 0.35 (39%) in optB88-vdW and 0.16 (18%) in RPBE. On average rev-vdW-DF2 put the 7 from the gas 0.56 eV (77%) too low, the 5 splittings on the surface 0.29 eV (31%) too low and the 3 recombinations 0.28 eV (22%) too high. In rev-vdW-DF2, 29 differences between them of over 0.2 eV (0.87 on average) were 58% off, and 86% had the right sign. So rev-vdW-DF2 missed our pass mark (0.2 eV and 25%, with differences under 50% off and 85% right in sign). RPBE met it. Trends between faces are barely tested. No measured case had a halogen, a precursor or a large ligand, or was on Mo or a silicide.", "A random 162 steps were searched again on PET-MAD alone, about three times as hard and from another seed. In rev-vdW-DF2 its top was over 0.1 eV lower (about 14% of a typical barrier) in 24, and that much higher in 11. Only 10 of the lower ones were converged saddles that lead to the products, and those were at most 0.5 eV lower.", "As a test of the program alone, VASP made r²SCAN+rVV10 single points on the same structures for 1099 steps of smaller fragments without spin. Its barriers differed from our DFT code's by a mean 0.004 eV (0.6% of their mean size), and by at most 0.03."], "outcome": "The top is a saddle that was converged on DFT's forces, with a negative curvature along its mode. DFT relaxations from its two sides gave the structures before and after it. Those could stop at 0.05 eV/Å, so either may be a shelf and no true minimum.", "top_above_the_reactants_eV": {"rev-vdW-DF2": 0.8, "r²SCAN+rVV10": 0.87, "optB88-vdW": 0.78, "RPBE": 0.82, "range": "0.09 eV, 11% of their mean size (0.09 eV without RPBE)"}, "reaction_energy_eV": {"rev-vdW-DF2": -0.01, "r²SCAN+rVV10": -0.01, "optB88-vdW": -0.07, "RPBE": -0.05, "range": "0.06 eV, of values near zero (0.06 eV without RPBE)", "signs": "too near zero to tell"}, "rates": {"about": "By transition-state theory, at kT/h over the highest in free energy of the top and the two sides, with no tunnelling, diffusion or count of equivalent paths. Where two fragments meet, a constant is per site, and is to be multiplied by both coverages. The adsorbate's atoms vibrate harmonically on a rigid slab, with imaginary modes and those under 50 cm⁻¹ raised to that, which understates the entropy of what is loosely bound.", "°C": [200, 300, 400], "forward": {"rev-vdW-DF2_zero_point_change_to_the_top_eV": -0.15, "rev-vdW-DF2_prefactor_over_the_top_at_300_°C_per_s": "6.1e+12", "log10_rate_constant_per_s": {"rev-vdW-DF2": [5.8, 7.1, 8.0], "r²SCAN+rVV10": [5.0, 6.4, 7.4], "optB88-vdW": [6.0, 7.2, 8.1], "RPBE": [5.6, 6.9, 7.8], "range": [1.0, 0.8, 0.7], "range_without_RPBE": [1.0, 0.8, 0.7]}}, "backward": {"rev-vdW-DF2_zero_point_change_to_the_top_eV": -0.03, "rev-vdW-DF2_prefactor_over_the_top_at_300_°C_per_s": "8.9e+12", "log10_rate_constant_per_s": {"rev-vdW-DF2": [4.6, 6.1, 7.2], "r²SCAN+rVV10": [3.8, 5.4, 6.6], "optB88-vdW": [4.1, 5.7, 6.8], "RPBE": [4.0, 5.6, 6.7], "range": [0.8, 0.7, 0.6], "range_without_RPBE": [0.8, 0.7, 0.6]}}}, "in_rev-vdW-DF2": {"apart": {"CH3NCH*": "C to 2 Sc and 1 Si; N to 2 Sc", "CH3NC*": "C to 2 Sc and 1 Si; N to 2 Sc", "H*": "H to 2 Sc"}, "along_the_path": {"before": {"eV_against_the_top_on_the_structures_mesh": -0.79, "parting_C1–H2_Å": 1.12, "bonded": "C to 2 Sc and 1 Si; N to 2 Sc"}, "top": {"eV_against_the_top_on_the_structures_mesh": 0.0, "parting_C1–H2_Å": 1.72, "bonded": "C to 2 Sc and 1 Si; H to 2 Sc; N to 2 Sc"}, "after": {"eV_against_the_top_on_the_structures_mesh": -0.23, "parting_C1–H2_Å": 2.53, "bonded": "C to 2 Sc and 1 Si; H to 2 Sc; N to 2 Sc"}}, "at_the_top": {"bonds_to_the_slab_Å": {"C1–Si(s)": [1.95], "C1–Sc(s)": [2.22, 2.46], "H2–Sc(s)": [2.12, 2.14], "N3–Sc(s)": [2.29, 2.47]}, "own_bonds_Å": {"C1–N3": 1.36, "N3–C4": 1.47, "C4–H5": 1.11, "C4–H6": 1.1, "C4–H7": 1.1}, "bader_charge_e": -1.96, "bader_charges_e": {"C1": -0.62, "H2": -0.41, "N3": -1.24, "C4": 0.31, "H5": -0.01, "H6": 0.01, "H7": -0.0}, "work_function_eV": {"clean": 2.93, "with_it": 3.02}, "d_band_centre_of_the_bonded_atoms_when_clean_eV": 1.38, "largest_move_of_a_slab_atom_Å": 0.45, "wavenumbers_cm-1": "749i 93 138 140 222 271 298 441 605 811 875 936 1071 1114 1234 1390 1422 1441 2874 2931 2989", "structure_Å": "C1 0.00 0.00 1.02; H2 -0.69 1.52 1.41; N3 1.17 -0.38 1.60; C4 1.11 -0.77 3.01; H5 0.23 -1.40 3.22; H6 1.04 0.12 3.66; H7 2.02 -1.32 3.28; Si(s) 0.32 0.38 -0.86; Sc(s) 0.55 -2.20 0.06; Sc(s) -2.05 0.38 0.26; Sc(s) 0.04 2.99 0.04; Sc(s) 2.83 0.28 0.16"}}, "run_times": ["a search for a fragment's poses with the learned potential PET-MAD (71 atoms): 413 s on 16 vCPUs (AMD EPYC).", "a search for a step's saddles with the learned potential PET-MAD (71 atoms): 336 s on 16 vCPUs (Intel Xeon).", "rev-vdW-DF2 search for a saddle and its ends in our DFT code, with the learned potential PET-MAD choosing the steps (71 atoms): 666 s on 16 vCPUs (AMD EPYC).", "rev-vdW-DF2 relaxation of a slab in our DFT code (64 atoms): 66 s on 16 vCPUs (Intel Xeon).", "rev-vdW-DF2 single point on a slab in our DFT code, with a search for lower electronic states, 3 runs (64 to 71 atoms): 26 to 363 s each on 16 vCPUs (AMD EPYC, Intel Xeon).", "r²SCAN+rVV10 single point on a slab in our DFT code, with a search for lower electronic states, 2 runs (64 to 71 atoms): 99 to 189 s each on 16 vCPUs (AMD EPYC, Intel Xeon).", "optB88-vdW single point on a slab in our DFT code, with a search for lower electronic states, 2 runs (64 to 71 atoms): 34 to 35 s each on 16 vCPUs (AMD EPYC).", "RPBE single point on a slab in our DFT code, with a search for lower electronic states, 2 runs (64 to 71 atoms): 37 to 48 s each on 16 vCPUs (AMD EPYC, Intel Xeon).", "searches for saddles and their ends with a learned potential, and not DFT (71 atoms): 15 s on one shared H100.", "rev-vdW-DF2 force constants of an adsorbate by finite differences in our DFT code, 2 runs (71 atoms): 434 to 867 s each on 16 vCPUs (Intel Xeon)."]}